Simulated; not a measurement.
{"formula": "Nb2NiSe6", "space_group": "C2/m", "property": "electric field gradients and quadrupole couplings", "method": {"name": "r²SCAN+rVV10", "program": "our DFT code", "known_error": "In our tests on 74 crystals, 83 quadrupole couplings of various elements lay typically 10% from the measured ones, and within 25% four times in five, though small ones can be far off."}, "notes": ["The gradients are for atoms at rest. Vzz is the tensor's principal value of largest size. A coupling is the size of eQVzz/h, for the isotope's tabulated quadrupole moment Q (Stone, IAEA, INDC(NDS)-0833, 2021). A site's number counts its element's sites in the structure's order.", "The gradient at Ni is less sure than the known error says. In our repeats of gradients over 0.3 × 10²¹ V/m² that passed our other checks, our DFT code's and VASP's sizes differed by over a quarter at 17 of 48 sites of Ni and 12 of 44 of Ir, against 4% of all others."], "caution": "Some of these results are doubtful; see the notes after them.", "structure": {"cell": {"a": 12.612, "b": 3.396, "c": 10.391, "beta": 118.29}, "sites": [["Ni", "2a", 0, 0, 0], ["Nb", "4i", 0.3225, 0, 0.7145], ["Se", "4i", 0.0021, 0, 0.2246], ["Se", "4i", 0.208, 0, 0.1171], ["Se", "4i", 0.3415, 0, 0.4625]], "relaxed_in": "r²SCAN+rVV10", "starting_structure": "a calculated one from the Open Quantum Materials Database"}, "values": {"sites": {"Ni": {"Vzz_1e21_V_per_m2": -8.81, "asymmetry": 0.2, "isotope": "61Ni", "quadrupole_coupling_size_MHz": 34.5, "highest_NQR_line_MHz": 17.4}, "Nb": {"Vzz_1e21_V_per_m2": 3.57, "asymmetry": 0.71, "Vzz_axis": "at 90° to its shortest bond (to Se)", "isotope": "93Nb", "quadrupole_coupling_size_MHz": 27.7, "highest_NQR_line_MHz": 4.41}, "Se1": {"Vzz_1e21_V_per_m2": -13.6, "asymmetry": 0.7}, "Se2": {"Vzz_1e21_V_per_m2": 10.2, "asymmetry": 0.02}, "Se3": {"Vzz_1e21_V_per_m2": -2.9, "asymmetry": 0.35}}}, "ground_state": {"method": "r²SCAN+rVV10", "program": "our DFT code", "energy_above_hull_meV_per_atom": 14, "magnetic_order": "none"}, "notes_on_the_results": {"notes": ["By Löwdin's projections, Nb's d orbitals hold 4.02 electrons, and dxy + dx²−y² − (dxz + dyz)/2 − dz² is +0.08, with z along the axis of Vzz. These counts move charge from anions to cations, so they compare only between sites with like neighbours, and to about 0.03 electron. A positive imbalance makes Vzz more positive, but uneven p orbitals, which aren't counted, often outweigh it.", "At Ni, Se1, Se2 and Se3, a coarser mesh of k-points may change the gradient by up to a quarter, or by 0.04 × 10²¹ V/m² where it is small."]}, "run_times": {"this_property": ["Our DFT code, r²SCAN+rVV10 single point with electric field gradients, 2 runs (9 atoms): 26 s (1,080 k-points) and 39 s (2,100 k-points) on 16 vCPUs (AMD EPYC).", "Our DFT code, r²SCAN+rVV10 single point (9 atoms, 480 k-points): 21 s on 16 vCPUs (AMD EPYC).", "Together these used 23 vCPU-minutes."]}}